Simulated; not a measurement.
{"formula": "SrAg3Al", "space_group": "Cmcm", "property": "Bader charges", "method": {"name": "r²SCAN, with Bader's analysis of the density", "program": "our DFT code", "known_error": "In our tests on over 100 crystals, our DFT code's and VASP's mean charges of an element differed by 0.01 e in the median, and by about 0.3 e at most, in perchlorates, where our DFT code's match a calculation with all the electrons."}, "notes": ["Sites are numbered by element in the order of the structure's list, and are given only where an element's atoms differ by 0.05 e or more.", "A Bader charge is not an oxidation state: in a salt it's usually smaller, and in an alloy it also counts how the atoms share the space.", "Our own script averages the atoms' charges, and gives any maximum of the density on a bond between two like atoms of a non-metal or metalloid to those atoms.", "Electrons between the atoms, as in an electride, count as an atom's unless the density has a maximum there."], "values": {"mean_charges_e": {"Sr": 1.38, "Ag": -0.74, "Al": 0.85}, "charges_of_unlike_sites_e": {"Ag1": -0.67, "Ag2": -0.78}, "mean_basin_volumes_Å3": {"Sr": 19.5, "Ag": 25.1, "Al": 13.7}}, "structure": {"cell": {"a": 6.232, "b": 12.754, "c": 5.453}, "sites": [["Sr", "4c", 0, 0.3861, 0.25], ["Ag", "4c", 0, 0.816, 0.25], ["Ag", "8g", 0.2341, 0.1423, 0.25], ["Al", "4a", 0, 0, 0]], "relaxed_in": "r²SCAN", "starting_structure": "a calculated one from the Alexandria database"}, "ground_state": {"method": "r²SCAN", "program": "our DFT code", "energy_above_hull_meV_per_atom": 68, "magnetic_order": "none"}, "run_times": {"this_property": ["Our DFT code, r²SCAN single point with Bader charges (10 atoms, 420 k-points): 38 s on 4 vCPUs (Intel Xeon)."]}}